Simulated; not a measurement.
{"title": "SiHSiH₃(g) + H* → SiH₂(SiH₃)*, at a surface Ge atom on H-covered Ge(110)", "sort": "insertion in a surface bond", "process": "epitaxy on Ge from the vapour, or its doping, pretreatment or contamination", "equation": "SiHSiH₃(g) + H* → SiH₂(SiH₃)*", "surface": "H-covered Ge(110): unreconstructed. Each dangling bond bears H. The site is a surface Ge atom. In the equation, * marks a group on the surface.", "molecules": ["silylsilylene"], "series": [{"series": "insertion in a surface bond, as the reaction changes (crystal: Ge; face: (110); cover of the other sites: H; at a surface Ge atom)", "what_changes": "the reaction", "here": "SiHSiH₃(g) + H* → SiH₂(SiH₃)*"}, {"series": "insertion in a surface bond, as the crystal changes (reaction: SiHSiH₃(g) + H* → SiH₂(SiH₃)*; face: (110); cover of the other sites: H)", "what_changes": "the crystal", "here": "Ge, at a surface Ge atom"}, {"series": "insertion in a surface bond, as the face changes (reaction: SiHSiH₃(g) + H* → SiH₂(SiH₃)*; crystal: Ge; cover of the other sites: H; at a surface Ge atom)", "what_changes": "the face", "here": "(110)"}], "method": {"slab": "The slab has 5 atomic layers, and was built at the bulk's r²SCAN+rVV10 lattice constants. Its lowest layer is held, as is the underside's ending of H. The top's reconstruction and cover were chosen, and weren't tested against others. For this record DFT relaxed all but the 24 held atoms of the slab's 84 (Ge₆₀H₂₄), in a periodic cell of 12.00 by 11.31 Å at 90° (1.36 nm²) that is 30 Å high.", "dft": "Plane-wave PAW DFT in our DFT code, with a cutoff of 510 eV (around which the plane waves fade out), a 2×2 mesh of k-points shifted from Γ by 0.5 and 0.5 of a step, Gaussian smearing of 0.02 eV and a dipole correction. Each gas is one molecule in a box, at the same cutoff. Structures were converged on r²SCAN+rVV10's own forces, to 0.03 eV/Å unless a doubt says otherwise, by our optimiser, in which a learned potential only chooses the next point. Each energy is then a single point with a search for lower electronic states, magnetic ones included. The values in HSE06-D3(BJ), rev-vdW-DF2, RPBE and ωB97M-V are such single points on r²SCAN+rVV10's structures, and not those methods' own minima or saddles. RPBE has no dispersion term, so can put a state that dispersion binds, as it does a large adsorbed molecule, far too high.", "search": "Paths were searched with the potential PET-MAD (PET-MAD-S 1.6, learned from r²SCAN without spin), with D3(BJ) added. From 1 choice of reacting atoms it relaxed 240 poses with the bonds half made, tried to climb from 48 of them to saddles, and drove the bonds from 30 other starts, and found 16 paths, repeats included. One of the lowest paths was then tried in DFT. A lower path, or another reaction altogether, may exist. Any barrier between the gas and the path's start wasn't searched for in DFT.", "clusters": "A value “on a cluster” is the slab's in ωB97M-V, plus the named method's less ωB97M-V's on H14Ge4Si2, which is cut from each structure around the reacting atoms, with H on its 7 cut bonds. A gas is its own cluster. Those runs are our DFT code's, all-electron and scalar-relativistic, with the functionals in x2c-TZVPPall with added diffuse functions, and with no counterpoise correction. CCSD(T) is on restricted Hartree–Fock orbitals, with a frozen core and frozen natural orbitals, in x2c-TZVPPall, and MP2 adds the step to x2c-QZVPPall with diffuse functions, without extrapolating. Whatever the cluster leaves out, such as most of a molecule's binding by dispersion, stays the hybrid's. As a test of the cut, the change from r²SCAN+rVV10 to ωB97M-V in the reaction energy differs by 0.07 eV between cluster and slab, or 2% of that value.", "zero_point_terms": "They are harmonic, from the vibrations of 13 atoms at and around the reacting bonds, with all the others held. Each is for r²SCAN+rVV10's own states, and needn't suit a method whose value is between others.", "warnings": "The optimiser's points go through the program's interface for dynamics, which can warn of a trajectory's energy whenever the search jumps to an unrelated structure. A real change of electronic state at a given structure shows against its single point, and is then listed as a doubt."}, "known_errors": ["This sort of step hasn't been checked against measurements. Where 17 of our saddles' energies from the gas were set against experiments, mostly for small molecules on silicon and metals, r²SCAN+rVV10 was off by 0.38 eV on average (70% of their mean size), and too low in 16. On the same structures the error was 0.30 eV (55%) in rev-vdW-DF2, 0.28 eV (51%) in RPBE.", "In 94 random steps of this kind, a second search with two to four times the tries found a path more than 0.1 eV lower, or one with no barrier, in 6, where barriers averaged 1.0 eV. Six slower ones hadn't ended, and neither search can find a mechanism that wasn't among its routes.", "On our structures, mostly of non-metals, VASP's single points repeated 133 of r²SCAN+rVV10's barriers to 0.008 eV on average (1% of their mean size), and 159 reaction energies to 0.012 eV (1%). A finer k-mesh moved such values by under 0.01 eV on average (under 1%), and by 0.17 eV at most.", "Energies are electronic ones, extrapolated to no smearing, with no zero-point, thermal or entropy terms and no spin–orbit coupling. They hold for this slab and coverage, and the slab's size wasn't varied for this case."], "doubts": ["Some of these results are doubtful; see the notes after them."], "reacting_bonds": {"site_and_mechanism": "the Si atom enters the Ge–H bond", "bonds_to_form": ["Si85–Ge8", "Si85–H83"], "bonds_to_break": ["Ge8–H83"]}, "outcome": "No barrier was found along this path. DFT followed it downhill to the reacted state. It starts 0.15 eV below the reactants apart, with the gas's nearest atom 3.3 Å from one of the surface's.", "values": [{"quantity": "barrier from the path's start to its end", "definition": "No saddle was found, in r²SCAN+rVV10. The other methods didn't test that.", "eV": {"r²SCAN+rVV10": 0.0}}, {"quantity": "reaction energy", "definition": "The energy of the path's end less that of the reactants apart. It's negative where the step releases energy. The product is the minimum in which this path ends, and may not be the lowest.", "eV": {"r²SCAN+rVV10": -3.1, "CCSD(T) on a cluster": -2.97, "HSE06-D3(BJ)": -3.23, "rev-vdW-DF2": -2.86, "RPBE": -2.33, "ωB97M-V": -2.89}, "agreement": "The slab's 4 methods with dispersion agree on the sign, and span 0.37 eV, or 12% of r²SCAN+rVV10's value. RPBE, without dispersion, has the same sign as r²SCAN+rVV10.", "zero_point_term_to_add_eV": {"r²SCAN+rVV10": 0.13}}], "states": {"about": "All of these are r²SCAN+rVV10's, unless a key names another method. An atom's number is its place in the cell, and a bonded neighbour is any atom within about 1.3 times the sum of the covalent radii, which at a saddle can be a mere contact. Energies count from the surface before the step, with any arriving gas far away. Stiff vibrations are the harmonic ones above 1300 cm⁻¹, of the atoms around the reacting bonds alone. Bader's charges are left out where their basins were doubtful, and on a slab with covalent bonds between like atoms, where their signs can mislead. Löwdin's are on another scale, and are too positive by the electrons that their orbitals miss, as their mean shows. A slab's gap and edges are those of the whole thin slab at its k-points, surface states and underside included, so they aren't the material's own. Those points omit Γ, so they can overstate even the slab's gap, and serve only to compare states. Where a molecule has no bound empty level, its LUMO is a state of its box. The dipole is the whole cell's, and is positive where its positive end is on top.", "in_order": [{"state": "the surface before the step", "is": "a minimum", "lengths_Å": {"Ge8–H83": 1.54}, "stiff_vibrations_per_cm": [2039, 2040, 2044], "bonded_neighbours_Å": {"Ge8": "H83 1.54, Ge5 2.43, Ge4 2.43, Ge20 2.44", "H83": "Ge8 1.54"}, "loewdin_charges_e": {"Ge8": 0.09, "H83": -0.02, "mean of all atoms": 0.03}, "gap_eV": {"r²SCAN+rVV10": 2.12, "HSE06-D3(BJ)": 2.48}, "band_edges_from_the_vacuum_eV": {"r²SCAN+rVV10": {"highest_filled": -4.96, "lowest_empty": -2.84}, "HSE06-D3(BJ)": {"highest_filled": -5.13, "lowest_empty": -2.65}}, "dipole_e_Å": 0.01}, {"state": "the arriving gas", "is": "a molecule of Si₂H₄", "stiff_vibrations_per_cm": [2036, 2134, 2197, 2212], "bonded_neighbours_Å": {"Si85": "H90 1.52, Si86 2.36"}, "loewdin_charges_e": {"Si85": 0.19, "mean of all atoms": 0.05}, "homo_lumo_gap_eV": {"r²SCAN+rVV10": 2.18, "HSE06-D3(BJ)": 2.6}}, {"state": "the path's start", "is": "no minimum, but the point from which DFT's free relaxation began, as the potential's search placed it", "energy_eV": -0.15, "lengths_Å": {"Si85–Ge8": 4.31, "Si85–H83": 3.33, "Ge8–H83": 1.55}}, {"state": "the path's end", "is": "a minimum", "energy_eV": -3.1, "lengths_Å": {"Si85–Ge8": 2.39, "Si85–H83": 1.49, "Ge8–H83": 3.29}, "stiff_vibrations_per_cm": [2031, 2039, 2184, 2205, 2209, 2214, 2218], "bonded_neighbours_Å": {"Ge8": "Si85 2.39, Ge4 2.44, Ge5 2.44, Ge20 2.45", "H83": "Si85 1.49", "Si85": "H83 1.49, H90 1.49, Si86 2.34, Ge8 2.39"}, "loewdin_charges_e": {"Ge8": -0.03, "H83": -0.07, "Si85": 0.27, "mean of all atoms": 0.03}, "gap_eV": {"r²SCAN+rVV10": 2.1, "HSE06-D3(BJ)": 2.46}, "dipole_e_Å": 0.01}]}, "structures": {"about": "Positions in Å of the reacting groups and the atoms that hold them, with the vacuum along +z. The slab is periodic in its plane, so two bonded atoms may be printed a cell apart. The minima and saddles are r²SCAN+rVV10's.", "the path's start": "Ge4 1.99 4.25 15.21; Ge5 6.00 4.24 15.21; Ge8 4.00 5.63 15.22; Ge20 4.00 7.06 13.24; H83 3.99 6.52 16.48; Si85 4.73 5.17 19.44; Si86 5.34 6.80 21.06; H87 6.57 7.58 20.78; H88 4.25 7.74 21.43; H89 5.61 5.94 22.26; H90 3.49 4.94 20.30", "the path's end": "Ge4 2.00 4.24 15.17; Ge5 5.99 4.26 15.18; Ge8 3.99 5.65 15.24; Ge20 4.00 7.08 13.25; H83 4.29 8.07 17.45; Si85 3.81 6.67 17.40; Si86 5.01 5.35 18.92; H87 6.46 5.40 18.60; H88 4.81 5.84 20.31; H89 4.55 3.94 18.84; H90 2.37 6.66 17.78"}, "notes_on_the_results": {"doubts": ["The single point of the arriving gas has a force of 0.20 eV/Å, where the run that made its structure had 0.01."]}, "run_times": ["relaxations with the learned potential PET-MAD and D3(BJ) (84 atoms): 24 s on 8 vCPUs (AMD EPYC).", "search for the step's paths with the learned potential PET-MAD and D3(BJ), 2 runs (90 atoms): 1,152 to 4,163 s each on 16 vCPUs (AMD EPYC).", "r²SCAN+rVV10 relaxation in our DFT code, with the learned potential PET-MAD choosing the steps, 4 runs (84 to 90 atoms): 66 to 262 s each on 16 vCPUs (AMD EPYC, Intel Xeon).", "r²SCAN+rVV10 single point in our DFT code, with a search for lower electronic states, 6 runs (84 to 90 atoms): 176 to 1,046 s each on 16 vCPUs (AMD EPYC, Intel Xeon, Intel Xeon 6975P-C).", "r²SCAN+rVV10 relaxation of a molecule in our DFT code, with the learned potential PET-MAD choosing the steps (6 atoms): 49 s on 8 vCPUs (AMD EPYC).", "r²SCAN+rVV10 single point of a molecule in our DFT code, with a search for lower electronic states (6 atoms): 43 s on 8 vCPUs (AMD EPYC).", "r²SCAN+rVV10 search for saddles and their ends in our DFT code, with the learned potential PET-MAD choosing the steps, 2 runs (90 atoms): 930 to 2,537 s each on 16 vCPUs (AMD EPYC, Intel Xeon).", "search for the lowest product with the learned potential PET-MAD and D3(BJ) (90 atoms): 470 s on 16 vCPUs (AMD EPYC).", "rev-vdW-DF2 single point of a molecule in our DFT code, with a search for lower electronic states (6 atoms): 20 s on 8 vCPUs (AMD EPYC).", "RPBE single point of a molecule in our DFT code, with a search for lower electronic states (6 atoms): 13 s on 8 vCPUs (AMD EPYC).", "HSE06-D3(BJ) single point of a molecule in our DFT code, with a search for lower electronic states (6 atoms): 22 s on 8 vCPUs (AMD EPYC).", "ωB97M-V single point of a molecule in our DFT code, with a search for lower electronic states (6 atoms): 44 s on 8 vCPUs (AMD EPYC).", "rev-vdW-DF2 single point in our DFT code, with a search for lower electronic states, 4 runs (84 to 90 atoms): 66 to 321 s each on 16 vCPUs (AMD EPYC, Intel Xeon).", "RPBE single point in our DFT code, with a search for lower electronic states, 4 runs (84 to 90 atoms): 81 to 137 s each on 16 vCPUs (AMD EPYC, Intel Xeon).", "HSE06-D3(BJ) single point in our DFT code, with a search for lower electronic states, 2 runs (84 atoms): 19 to 20 s each on one H200.", "ωB97M-V single point in our DFT code, with a search for lower electronic states, 2 runs (84 atoms): 58 to 64 s each on one H200.", "HSE06-D3(BJ) single point in our DFT code, with a search for lower electronic states, 2 runs (90 atoms): 808 to 1,315 s each on 16 vCPUs (AMD EPYC, Intel Xeon).", "ωB97M-V single point in our DFT code, with a search for lower electronic states, 2 runs (90 atoms): 3,225 to 4,017 s each on 16 vCPUs (AMD EPYC).", "r²SCAN+rVV10 force constants by finite differences in our DFT code, 4 runs (84 to 90 atoms): 544 to 2,840 s each on 16 vCPUs (AMD EPYC, Intel Xeon).", "r²SCAN+rVV10 force constants by finite differences in our DFT code (6 atoms): 69 s on 8 vCPUs (AMD EPYC).", "single points of a molecule or a capped cluster in HSE06-D3(BJ), ωB97M-V, r²SCAN+rVV10, in a triple-zeta basis, in our DFT code, 3 runs (6 to 20 atoms): 4 to 33 s each on 8 vCPUs (AMD EPYC, Intel Xeon).", "CCSD(T) of a molecule or a capped cluster in a triple-zeta basis, with MP2 in a quadruple-zeta one, in our DFT code, 2 runs (14 to 20 atoms): 37 to 136 s each on 16 vCPUs (AMD EPYC).", "CCSD(T) of a molecule or a capped cluster in a triple-zeta basis, with MP2 in a quadruple-zeta one, in our DFT code (6 atoms): 6 s on 8 vCPUs (AMD EPYC)."]}